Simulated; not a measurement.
{"formula": "CsAgFe2I8", "space_group": "P-3", "property": "band gap", "method": {"name": "HSE06, without phonons or spin–orbit coupling, but for the values that name the coupling", "program": "dft", "known_error": "In our tests on 44 magnetic insulators of 3d metals, HSE06 missed the measured gap, mostly an edge of absorption, by 0.7 eV on average, and was usually too wide."}, "notes": ["Whether the gap is direct is judged in the zone of the magnetic cell, which is twice as large as the crystal's primitive cell and folds its bands.", "That is with the moments along c, and is only an estimate, since a magnet's band edges may be other states in the two methods.", "The remaining notes are on the crystal's structure and ground state.", "r²SCAN+U+rVV10 can choose the wrong magnetic order, or give one to a crystal that really has none."], "caution": "The crystal's structure or ground state is in some doubt; see the notes after the results.", "values": {"band_gap_eV": 1.92, "gap_type": "indirect, but nearly direct", "least_direct_gap_eV": 1.95, "band_gap_with_spin_orbit_eV": 1.81, "sizes_of_the_largest_moments_within_atomic_spheres_μB": {"Fe": 3.87, "I": 0.13}}, "structure": {"cell": {"a": 7.237, "c": 10.283}, "sites": [["Cs", "1a", 0, 0, 0], ["Ag", "1b", 0, 0, 0.5], ["Fe", "2d", "1/3", "2/3", 0.2524], ["I", "2d", "1/3", "2/3", 0.004], ["I", "6g", -0.0064, 0.3308, 0.3277]], "relaxed_in": "r²SCAN+U+rVV10 (U = 2.5 eV on Fe)", "starting_structure": "a calculated one from the Alexandria database"}, "ground_state": {"method": "r²SCAN+U+rVV10", "program": "dft", "energy_above_hull_meV_per_atom": 38, "band_gap_eV": 1.21, "band_gap_with_spin_orbit_eV": 1.1, "magnetic_order": "antiferromagnetic"}, "notes_on_the_results": {"notes": ["The gap with spin–orbit coupling is HSE06's, less the 0.11 eV that the coupling takes from the gap in r²SCAN+U+rVV10 on this structure.", "The remaining notes are on the crystal's structure and ground state.", "In its magnetic order, a distortion shifts atoms by up to 0.01 Å, which is averaged out in the structure that is given.", "The ground state's band edges weren't searched for again with spin–orbit coupling, so its gap with that may be too wide."]}, "run_times": {"this_property": ["HSE06 single point with band energies (24 atoms, 6 k-points, bands at 6 k-points, spin-polarised): 2.3 min on 32 vCPUs (Intel Xeon)."]}}